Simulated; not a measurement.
{"formula": "BaB2S4", "space_group": "Cc", "property": "Seebeck coefficient against doping and temperature", "of": {"carriers": "electrons"}, "method": {"name": "Boltzmann equation at a constant relaxation time, on HSE06's bands with spin–orbit coupling, as our own script fitted them to its levels and r²SCAN's", "program": "The DFT code and BoltzTraP2 26.3.1"}, "notes": ["BoltzTraP2 interpolated the bands from 206 k-points that symmetry leaves distinct, and misses further points near the edges by about 1 meV.", "Each mass is that of one parabolic band with as many electrons and the same conductivity or Seebeck coefficient.", "The values without an axis are for grains of all orientations side by side. In so low a symmetry the axes are the conductivity's principal ones, which are found anew at each doping and temperature.", "While one sign of carrier conducts, the coefficient depends on how the relaxation time changes with energy, and not on its length. The second set of values has scattering in proportion to the density of states, which in doped crystals missed measurements by more, nearly always falling short, and sometimes had the wrong sign.", "The highest power factor is sought among the dopings of 10¹⁷ to 10²¹ per cm³ that give the coefficient the carriers' own sign, and leave the Fermi level within 0.5 eV of the gap.", "Doping only moves the Fermi level in the static crystal's bands, which is crude at 10²¹ per cm³. Phonon drag and polarons are left out, and whether the crystal can be so doped or so heated isn't calculated.", "The remaining notes are on the crystal's structure and ground state.", "The gap in r²SCAN is typically 20 to 30% too narrow, by our tests."], "caution": "Some of these results are doubtful; see the notes after them.", "values": {"net_doping_per_cm3": [1e+18, 1e+19, 1e+20, 1e+21], "seebeck_coefficient_microvolt_per_K": {"300 K": [-576, -379, -186, -36], "600 K": [-645, -447, -250, -71], "900 K": [-682, -484, -286, -98]}, "seebeck_coefficient_with_scattering_by_density_of_states_microvolt_per_K": {"300 K": [-539, -343, -164, -23], "600 K": [-621, -423, -229, -46], "900 K": [-657, -459, -261, -67]}, "seebeck_coefficient_by_axis_microvolt_per_K": {"best conducting": {"300 K": [-580, -382, -188, -36], "600 K": [-646, -447, -250, -71], "900 K": [-682, -484, -286, -98]}, "second": {"300 K": [-580, -382, -189, -33], "600 K": [-645, -447, -249, -61], "900 K": [-677, -478, -280, -81]}, "third": {"300 K": [-546, -349, -162, -54], "600 K": [-641, -443, -252, -107], "900 K": [-704, -506, -312, -144]}}, "conductivity_over_relaxation_time_1e18_per_ohm_m_s": {"300 K": [0.022, 0.22, 2.2, 18], "600 K": [0.021, 0.21, 2.0, 17], "900 K": [0.019, 0.19, 1.9, 16]}, "conductivity_over_relaxation_time_by_axis_1e18_per_ohm_m_s": {"best conducting": {"300 K": [0.038, 0.38, 3.7, 31], "600 K": [0.035, 0.35, 3.5, 30], "900 K": [0.032, 0.32, 3.2, 27]}, "second": {"300 K": [0.023, 0.23, 2.2, 19], "600 K": [0.021, 0.21, 2.1, 17], "900 K": [0.019, 0.19, 1.9, 15]}, "third": {"300 K": [0.007, 0.069, 0.6, 4.8], "600 K": [0.0055, 0.055, 0.53, 5.1], "900 K": [0.0053, 0.052, 0.52, 5.3]}}, "fermi_level_above_the_conduction_band_bottom_eV": {"300 K": [-0.11, -0.05, 0.02, 0.2], "600 K": [-0.27, -0.15, -0.02, 0.19], "900 K": [-0.45, -0.27, -0.08, 0.17]}, "conductivity_mass_in_electron_masses": {"300 K": [1.3, 1.3, 1.3, 1.5], "600 K": [1.4, 1.4, 1.4, 1.6], "900 K": [1.5, 1.5, 1.5, 1.8]}, "seebeck_mass_in_electron_masses": {"300 K": [1.9, 1.9, 1.8, 1.2], "600 K": [1.6, 1.6, 1.6, 1.2], "900 K": [1.4, 1.4, 1.4, 1.2]}, "highest_power_factor_over_relaxation_time_1e10_W_per_m_K2_s": {"300 K": 7.7, "600 K": 15, "900 K": 20}, "doping_at_that_power_factor_per_cm3": {"300 K": 1e+20, "600 K": 3e+20, "900 K": 4e+20}, "seebeck_coefficient_at_that_power_factor_microvolt_per_K": {"300 K": -162, "600 K": -170, "900 K": -176}, "gap_of_these_bands_eV": 3.68}, "structure": {"cell": {"a": 6.744, "b": 15.818, "c": 6.059, "beta": 110.32}, "sites": [["Ba", "4a", 0, 0.1539, 0], ["B", "4a", 0.0714, 0.481, 0.9009], ["B", "4a", 0.312, 0.1331, 0.5866], ["S", "4a", 0.1202, 0.2154, 0.5373], ["S", "4a", 0.2484, 0.4875, 0.7144], ["S", "4a", 0.3165, 0.0497, 0.7935], ["S", "4a", 0.4771, 0.1351, 0.4037]], "relaxed_in": "r²SCAN", "starting_structure": "a measured one from the Crystallography Open Database"}, "ground_state": {"method": "r²SCAN", "program": "dft", "energy_above_hull_meV_per_atom": 0, "magnetic_order": "none"}, "notes_on_the_results": {"notes": ["The bands are r²SCAN's, corrected by a fit to HSE06's own levels at 43 k-points. Near the edges the fit misses a point that is left out of it by about 4 meV, on average.", "The bands have a gap of 3.68 eV, against a gap of 3.04 eV in r²SCAN with spin–orbit coupling.", "Within 0.3 eV of their bottom, the conduction bands have minima at a point near k = (0.45, 0.02, −0.46) (2 valleys). Here k is in the reciprocal axes of the conventional cell. Valleys with a barrier of under 15 meV between them count as one."], "on_the_method": {"known_error": "In our only tests with gaps over 1 eV in r²SCAN, on three oxides and TiCoSb, whose gaps reach 2.2 eV, it fell short of all 14 measured coefficients, typically by a third."}}, "run_times": {"this_property": ["r²SCAN+SOC single point with band energies, 7 runs (14 atoms, 36 k-points): from 14 s (bands at 8 k-points) to 60 s (bands at 93 k-points) on 16 vCPUs (AMD EPYC), summing to 3.6 min.", "Gaussian-process model of a hybrid's correction to the bands, 3 runs: 2 to 3 s each on 4 vCPUs (Intel Xeon), summing to 7 s.", "HSE06+SOC single point with band energies, 2 runs (14 atoms, 20 k-points, light settings): 3.8 min (bands at 15 k-points) and 5.2 min (bands at 19 k-points) on 16 vCPUs (AMD EPYC).", "BoltzTraP2, band interpolation and Boltzmann transport (14 atoms, 20 bands, 206 irreducible k-points): 7 s on 4 vCPUs (Intel Xeon).", "BoltzTraP2, band interpolation and search for valleys (14 atoms, 20 bands, 206 irreducible k-points): 3 s on 4 vCPUs (Intel Xeon).", "Together these used 3.4 vCPU-hours."]}}